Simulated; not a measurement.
{"formula": "K2BiScSe4", "space_group": "P2/m", "property": "orbital make-up of the electronic states", "method": {"name": "r²SCAN+rVV10, with Löwdin's projections of the states", "program": "our DFT code", "known_error": "In our tests on 61 crystals, our DFT code and VASP agreed within 0.05 eV on a centre and 1 point on a share nine times in ten, but another choice of orbitals often changes a share by 10 to 60% of itself, and typically moves a centre by 0.1 eV, or by 0.3 for an early metal's d and 0.7 for a metal's p."}, "notes": ["Our DFT code projects the states on free atoms' orbitals, made orthogonal by Löwdin's method, and our own script averages over energy, so counts and shares are approximate.", "A shell's centre is the mean energy of the middle 80% of its filled states, over all its element's atoms, and its marks are the means around their 10% and 90% points. Its count includes its share of the bonds, so a formally empty shell has one too.", "Energies are from the valence-band top, and states are counted down to −17 eV. A shell may have gaps between its marks, so its centre is a mean and needn't be a level. Weight in a distant band can pull a mark far out, and the centre too.", "The shares of the highest filled and the lowest empty state are means over any states that are degenerate with them. Those within 0.3 eV can differ, since a flatter band nearby can outweigh that state.", "The rest of the states lies in shells that aren't named, such as most elements' outer s, or in no orbital, as between the atoms. Most metals' empty p shells aren't projected on, so their neighbours' counts and shares take in part of that weight.", "The d shell of Sc is wide enough to take in part of the neighbours' states, so its weight in the filled states can be too high.", "These states are calculated without spin–orbit coupling, which would split Bi 6p and Se 4p.", "The remaining notes are on the crystal's structure and ground state.", "Without spin–orbit coupling, the gap in r²SCAN+rVV10 of a compound of Pb, Bi or Po can be far wider than the real one, as it is in PbTe and Bi₂Te₃.", "With spin–orbit coupling a gap in r²SCAN+rVV10 is usually too narrow, so it needn't be nearer the real one than the gap without."], "values": {"filled_shells": {"K 3p": {"electrons_per_atom": 6.0, "centre_eV": -13.58, "lower_mark_eV": -13.8, "upper_mark_eV": -13.2}, "Bi 6s": {"electrons_per_atom": 2.0, "centre_eV": -9.9, "lower_mark_eV": -13.2, "upper_mark_eV": -2.9}, "Bi 6p": {"electrons_per_atom": 2.3, "centre_eV": null, "lower_mark_eV": null, "upper_mark_eV": -2.1}, "Sc 3d": {"electrons_per_atom": 1.5, "centre_eV": null, "lower_mark_eV": null, "upper_mark_eV": -1.0}, "Se 4p": {"electrons_per_atom": 4.9, "centre_eV": -1.89, "lower_mark_eV": -3.6, "upper_mark_eV": -0.7}}, "shares_within_0.3_eV_of_the_valence_band_top_percent": {"Se 4p": 81, "Bi 6s": 12, "Sc 3d": 4, "Bi 6p": 1, "the rest": 3}, "shares_within_0.3_eV_of_the_conduction_band_bottom_percent": {"Sc 3d": 80, "Se 4p": 5, "Bi 6p": 4, "the rest": 11}, "shares_of_the_highest_filled_state_percent": {"Se 4p": 84, "Bi 6s": 13, "the rest": 3}, "shares_of_the_lowest_empty_state_percent": {"Sc 3d": 84, "Se 4p": 2, "the rest": 14}}, "structure": {"cell": {"a": 7.206, "b": 4.11, "c": 7.891, "beta": 107.21}, "sites": [["K", "1a", 0, 0, 0], ["K", "1e", 0.5, 0.5, 0], ["Bi", "1f", 0, 0.5, 0.5], ["Sc", "1g", 0.5, 0, 0.5], ["Se", "2m", 0.2546, 0, 0.709], ["Se", "2n", 0.2823, 0.5, 0.2997]], "relaxed_in": "r²SCAN+rVV10", "starting_structure": "a calculated one from the Alexandria database"}, "ground_state": {"method": "r²SCAN+rVV10", "program": "our DFT code", "energy_above_hull_meV_per_atom": 11, "magnetic_order": "none"}, "notes_on_the_results": {"notes": ["Part of Bi 6p lies far down, among the s bands, which pull its lower mark down to −10.9 eV, and can pull its centre too, which comes out at −3.93 eV, so neither is given as a value.", "Part of Sc 3d lies far down, among the s bands, which pull its lower mark down to −7.8 eV, and can pull its centre too, which comes out at −2.08 eV, so neither is given as a value.", "The highest energy at which K 3p holds most of the states is −13.24 eV, with no empty range between that and the next filled states."]}, "run_times": {"this_property": ["Our DFT code, r²SCAN+rVV10 single point with density of states (8 atoms, 96 k-points, 896-point k-mesh for the density of states): 15 s on 16 vCPUs (AMD EPYC)."]}}